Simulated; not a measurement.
{"formula": "K2NaGaO3", "space_group": "Cmme", "property": "band gap", "method": {"name": "HSE06, without phonons or spin–orbit coupling, but for the values that name the coupling", "program": "dft", "known_error": "In our tests on crystals other than halides to which it gave 4 to 6 eV, HSE06 missed 14 measured band gaps by 0.4 eV on average, nearly always too narrow, and 28 edges of absorption by as much, either way."}, "notes": ["Coordinates of k are in the reciprocal axes of the conventional cell."], "structure": {"cell": {"a": 6.112, "b": 10.986, "c": 6.635}, "sites": [["K", "4a", 0.25, 0, 0], ["K", "4g", 0, 0.25, 0.3442], ["Na", "4b", 0.25, 0, 0.5], ["Ga", "4g", 0, 0.25, 0.8333], ["O", "4e", 0.25, 0.25, 0], ["O", "8m", 0, 0.1081, 0.6885]], "relaxed_in": "r²SCAN", "starting_structure": "a calculated one, made by putting other elements into a structure from the Materials Project or the Crystallography Open Database and relaxing it with the learned potential PET-OMat"}, "values": {"band_gap_eV": 4.34, "gap_type": "indirect, but nearly direct", "valence_top_at": "zone-boundary point k = (0, 1, 0.5)", "conduction_bottom_at": "Γ", "least_direct_gap_eV": 4.36, "least_direct_gap_at": "Γ", "band_gap_with_spin_orbit_eV": 4.34}, "ground_state": {"method": "r²SCAN", "program": "dft", "energy_above_hull_meV_per_atom": 0, "band_gap_eV": 3.35, "magnetic_order": "none"}, "notes_on_the_results": {"notes": ["Spin–orbit coupling doesn't change the gap in r²SCAN on this structure, and so is taken not to change HSE06's."]}, "run_times": {"this_property": ["HSE06 single point with band energies (14 atoms, 3×3×3 k-mesh, bands at 7 k-points): 7 s on 16 vCPUs (AMD EPYC).", "r²SCAN+SOC single point with band energies (14 atoms, 48 k-points, with a search for the band edges over many further k-points): 7 s on 16 vCPUs (AMD EPYC).", "Together these used 3.7 vCPU-minutes.", "Of these, the runs added for a study of the band edges with spin–orbit coupling (methods run: r²SCAN+SOC) used 1.9 vCPU-minutes.", "A calculation may also rest on runs that weren't added for it."]}}